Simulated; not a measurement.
{"formula": "Mg2In2Se4S", "space_group": "P-3m1", "property": "band gap under pressure", "method": {"name": "r²SCAN+rVV10, from cells of slightly less and more volume with the shape and atoms relaxed, at 0 K", "program": "dft", "known_error": "In our tests of r²SCAN on nine mostly stiff crystals without moments, the gap's dE/d ln V was on average 1.0 eV from the measured one and its dE/dP 7 meV per GPa, though a soft crystal's error per GPa can be many times that."}, "notes": ["Its molecules, chains or layers are only weakly bound to one another, so the modulus, and any slope per GPa, is rough.", "The remaining notes are on the crystal's structure and ground state.", "The gap in r²SCAN+rVV10 is typically 20 to 30% too narrow, by our tests."], "structure": {"cell": {"a": 3.977, "c": 16.321}, "sites": [["Mg", "2d", "1/3", "2/3", 0.0901], ["In", "2d", "1/3", "2/3", 0.6745], ["Se", "2d", "1/3", "2/3", 0.403], ["Se", "2d", "1/3", "2/3", 0.8271], ["S", "1a", 0, 0, 0]], "relaxed_in": "r²SCAN+rVV10", "starting_structure": "a calculated one, made by putting other elements into a structure from the Materials Project or the Crystallography Open Database and relaxing it with the learned potential PET-OMat"}, "values": {"gap_slope_with_pressure_meV_per_GPa": 44.1, "gap_slope_with_log_volume_eV": -1.62, "least_direct_gap_slope_with_log_volume_eV": -1.62, "hydrostatic_bulk_modulus_GPa": 36.9}, "ground_state": {"method": "r²SCAN+rVV10", "program": "dft", "energy_above_hull_meV_per_atom": 38, "band_gap_eV": 1.24, "magnetic_order": "none"}, "notes_on_the_results": {"notes": ["With 2% less and more volume (steps of 0.02 in ln V), and the shape and atoms relaxed, the pressure changes by +0.83 and −0.65 GPa, which is a bulk modulus of 36.9 GPa. Each 1% of volume changes a by 0.24% and c by 0.51%.", "The r²SCAN+rVV10 gap changes by +38 meV when squeezed and by −27 meV when stretched, so dE/d ln V is −1.62 eV and dE/dP is 44.1 meV per GPa.", "The gap stays direct, so the least direct gap has nearly the same slope."]}, "run_times": {"this_property": ["r²SCAN+rVV10 relaxation in a fixed cell, 7 runs (9 atoms, 225 k-points): from 8 s (1 step) to 15 s (5 steps) on 16 vCPUs (AMD EPYC), summing to 75 s.", "r²SCAN+rVV10 single point with band energies, 3 runs (9 atoms, 72 k-points, bands at 33 k-points): 13 to 14 s each on 4 vCPUs (AMD EPYC), summing to 41 s.", "Together these used 23 vCPU-minutes."]}}